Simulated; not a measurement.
{"formula": "CaBi2", "space_group": "Cmcm", "property": "sound speeds, the Debye temperature, and rough estimates of the thermal conductivity", "method": {"name": "Christoffel's equation for sound, starting from the crystal as relaxed in revPBE+D3", "program": "dft", "run_in": "revPBE+D3", "by_quantity": ["Debye temperature, longitudinal speed of sound, transverse speed of sound: revPBE+D3, from the elastic constants"], "in_general": "The elastic constants, from strained cells in the ground state's own method, give the speeds and the Debye temperature. Cahill's model gives the conductivity of a glass, and Slack's formula a rough one for the crystal, with no scattering calculated and the anharmonicity guessed from Poisson's ratio. In our test on 51 measured crystals, with r²SCAN's elastic constants, Slack's was typically off by a factor of 2.6, either way. The ground state's own program gives the stresses. Our own scripts fit the elastic constants to them, and apply the published formulas."}, "structure": {"cell": {"a": 4.674, "b": 16.604, "c": 4.512}, "sites": [["Ca", "4c", 0, 0.0967, 0.25], ["Bi", "4c", 0, 0.4325, 0.25], ["Bi", "4c", 0, 0.743, 0.25]], "relaxed_in": "revPBE+D3", "starting_structure": "a measured one from the Crystallography Open Database"}, "values": {"longitudinal_sound_speed_of_a_polycrystal_in_km/s": 2.98, "shear_sound_speed_of_a_polycrystal_in_km/s": 1.66, "Debye_mean_of_the_sound_speeds_in_km/s": 1.83, "highest_sound_speed_in_any_direction_in_km/s": 3.37, "lowest_sound_speed_in_any_direction_in_km/s": 1.3, "acoustic_impedance_of_a_polycrystal_in_MRayl": 25.9, "Debye_temperature_from_the_elastic_constants_in_K": 177, "least_lattice_thermal_conductivity_at_300_K_by_Cahill's_model_in_W/(m_K)": 0.36, "lattice_thermal_conductivity_at_300_K_by_Slack's_formula_in_W/(m_K)": null}, "notes_on_the_results": {"notes": ["Sound, from the elastic constants by the DFT code's revPBE+D3: in a polycrystal 2.98 km/s lengthwise and 1.66 in shear, from a bulk modulus of 45.4 GPa, a shear modulus of 23.9 GPa and a density of 8.69 g/cm³. Its acoustic impedance is 25.9 MRayl.", "The three waves' speeds in km/s are 2.98, 2.07 and 1.56 along a; 2.80, 1.73 and 1.56 along b; 2.95, 2.07 and 1.73 along c. Over all directions they range from 1.30 to 3.37.", "Debye temperature: 177 K, from a mean speed of 1.83 km/s, which is over the single crystal's directions and weights the slowest waves most.", "Cahill's model gives 0.36 W/(m K) at 300 K for the conductivity that its lattice would have as a glass, which is roughly the least that it could have.", "In revPBE+D3 it is a metal, whose electrons carry and scatter heat, so Slack's estimate is left out."]}, "run_times": {"this_calculation": ["revPBE+D3 relaxation in a fixed cell for the elastic constants, 6 runs (6 atoms, 15×15×15 k-mesh): from 50 s (4 steps) to 80 s (5 steps) on 16 vCPUs (AMD EPYC), summing to 6.2 min."]}}